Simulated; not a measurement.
{"formula": "Sr3In2P4", "space_group": "Pnnm", "property": "point defect", "of": {"defect": "In on P's site", "site": ["P", "4g", 0.2453, 0.8339, 0]}, "method": {"name": "HSE06 supercell at one k-point, with the atoms held where r²SCAN+rVV10 left them after a search in PBEsol, and corrected for its size", "program": "VASP 6.6.1, with our DFT code for the band gap and the permittivities, and pydefect 0.10.1 for the correction"}, "notes": ["Charges from +4 to −2 were calculated, in a supercell of 72 atoms whose images lie 11.0 Å apart. There, at one mean-value k-point, away from Γ, VASP relaxed 26 defect structures with PBEsol, and then, with r²SCAN+rVV10, the best at each charge that the defect held. A relaxation stops, often at its first step in the second functional, once it is predicted to gain under 4 meV more in the first or 8 meV in the second, and that gain is counted. One that runs out of steps may have up to 50 meV left. The size correction (after Kumagai and Oba) uses a static permittivity of 14.8 to 17.5 by axis. Of two sites it is on the one that is lowest at a charge of −2, by 0.96 eV in PBEsol. Its other charges were started only there, and on another site its levels may differ."], "caution": "Some of these results are doubtful; see the notes after them.", "values": {"host_band_gap_eV": 1.33, "stable_charges": [4, 1, 0, -1], "further_charges_may_be_stable": true, "transition_levels": [{"charges": "+4/+1", "above_valence_band_eV": 0.03, "below_conduction_band_eV": 1.29}, {"charges": "+1/0", "above_valence_band_eV": 0.37, "below_conduction_band_eV": 0.96}, {"charges": "0/-1", "above_valence_band_eV": 0.71, "below_conduction_band_eV": 0.61}]}, "structure": {"cell": {"a": 6.849, "b": 16.289, "c": 4.297}, "sites": [["Sr", "2a", 0, 0, 0], ["Sr", "4g", 0.2883, 0.1985, 0], ["In", "4g", 0.1341, 0.4146, 0], ["P", "4g", 0.2388, 0.5676, 0], ["P", "4g", 0.2453, 0.8339, 0]], "relaxed_in": "r²SCAN+rVV10", "starting_structure": "a calculated one from the Materials Project"}, "ground_state": {"method": "r²SCAN+rVV10", "program": "our DFT code", "energy_above_hull_meV_per_atom": 0, "magnetic_order": "none"}, "notes_on_the_results": {"notes": ["VASP then ran HSE06 on seven of the defect's structures and on the perfect cell, with the atoms held. Those are the states that were stable in r²SCAN or might become so, and the hybrid hasn't tested any other charge. The valence-band top is the perfect cell's highest level, moved by r²SCAN's step from its k-point to the true top, and the gap of 1.3 eV is HSE06's by our DFT code.", "As the Fermi level rises through the gap, the defect's charge goes from +4 to +1, then 0, then −1. (+4/+1) lies 0.03 eV above the valence-band top and 1.29 eV below the conduction-band bottom. It takes more than one electron at once (negative U), and there the charge +3 lies 0.02 eV higher and +2 lies 0.11 eV higher. (+1/0) lies 0.37 eV above the valence-band top and 0.96 eV below the conduction-band bottom. (0/−1) lies 0.71 eV above the valence-band top and 0.61 eV below the conduction-band bottom.", "Counting from the valence-band top, the study from r²SCAN+rVV10's energies, in the same gap, has (+2/+1) at 0.01 eV; (+1/0) at 0.40 eV; (0/−1) at 0.73 eV.", "At a charge of −1, with one unpaired electron and 54% of the atoms' spin on one In, it has 2 In at 2.81 Å and 5 Sr at 3.12 to 3.51 Å, where P had 2 In at 2.65 Å and 5 Sr at 3.09 to 3.69 Å, and lies 0.3 Å off the site. At a charge of 0, with two unpaired electrons and 50% of the atoms' spin on one In, it has 2 In at 2.81 Å and 5 Sr at 3.22 to 3.69 Å, where P had 2 In at 2.65 Å and 5 Sr at 3.09 to 3.69 Å. At a charge of +1, with one unpaired electron and 45% of the atoms' spin on one In, it has 2 In at 2.82 Å and 5 Sr at 3.28 to 3.75 Å, where P had 2 In at 2.65 Å and 5 Sr at 3.09 to 3.69 Å. At a charge of +4, it has 3 P at 2.61 to 2.89 Å, 1 In at 3.02 Å and 2 Sr at 3.10 to 3.26 Å, where P had 2 In at 2.65 Å and 5 Sr at 3.09 to 3.69 Å (of which 3 Sr are now 3.45 to 5.42 Å away and 1 In is now 5.42 Å away), and lies 2.4 Å off the site.", "That near the valence-band top, and at so high a charge, (+4/+1) may not lie in the gap at all, given the error of the correction for the cell's size.", "No charge more positive than +4 was calculated, though it may reach one, so a level may be missing. Each charge's spin was chosen at a k-point that splits degenerate levels, and in PBEsol unless another came close there, so a higher one may be the true one. At a charge of +4 it has moved so far that it is really an interstitial beside a vacancy. Only the nearest neighbours are listed, so longer bonds may be left out.", "In r²SCAN another spin lay about as low at a charge of +2 and 0. The hybrid wasn't run with that spin, so such a charge may be more stable than it seems here.", "The remaining notes are on the crystal's structure and ground state.", "Learned potentials relaxed some other structures of this formula and put them higher, and DFT didn't calculate them, so one may still be lower.", "At its size, the gap in r²SCAN+rVV10 is typically 20 to 40% too narrow, by our tests, and can be under half the real one."], "on_the_method": {"known_error": "This sort of defect wasn't checked systematically, but donors' levels deeper than 0.1 eV were 0.3 eV from measured ones on average, and anion vacancies' 0.5 eV."}}, "run_times": {"this_property": ["Our DFT code, r²SCAN single point, 2 runs (18 atoms): 14 s (24 k-points) and 25 s (84 k-points) on 4 vCPUs (AMD EPYC).", "Our DFT code, r²SCAN single point with band energies (18 atoms, 24 k-points, bands at 44 k-points): 10 s on 16 vCPUs (AMD EPYC).", "Our DFT code, r²SCAN single point with band energies (18 atoms, 24 k-points, bands at 4 k-points): 10 s on 4 vCPUs (AMD EPYC).", "Our DFT code, HSE06 single point (18 atoms, 30 k-points): 86 s on 32 vCPUs (AMD EPYC).", "Our DFT code, r²SCAN single point with band energies (18 atoms, 64 k-points, bands at 4 k-points): 21 s on 4 vCPUs (AMD EPYC).", "Our DFT code, r²SCAN DFPT Γ-point phonons, permittivity and Born charges with their ground state (18 atoms, 48 k-points, 234-point k-mesh for the density and further k-points of its own for the field's response): 3.0 min on 16 vCPUs (AMD EPYC).", "pydefect, finite-size charge corrections, 36 runs: 2 to 3 s each on 4 vCPUs, summing to 78 s.", "Its runs, timed or not, include those on the perfect crystal, and the semilocal search for the defect's structures."]}}